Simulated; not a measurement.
{"formula": "SnF2", "space_group": "C2/c", "property": "surface energy and band edges", "of": {"face": "(1 0 -1)", "termination": "F, with Sn at 0.21 Å beneath it as cut"}, "method": {"name": "r²SCAN on a slab, with HSE06 for the band edges that are marked so", "program": "dft", "known_error": "In our tests on ten faces, ionisation energies were on average 0.4 eV off in HSE06 and 0.8 in r²SCAN, and up to 1.1 and 1.7 too low (MgO), and seven faces' affinities 0.3 and 0.4 eV off on average, and up to 0.9 and 1.2; the surface energy is untested."}, "notes": ["The cut breaks 5.2 Sn–F (2.11 Å) bonds per nm², besides 5.2 Sn–F (2.62 Å) contacts, for the two new faces together.", "The slab is bare and stoichiometric. A learned potential (PET-OMat) chose its cut and starting positions, from which r²SCAN relaxed it, with its middle held. A reconstruction may have been missed.", "The values leave out spin–orbit coupling.", "The remaining notes are on the crystal's structure and ground state.", "The gap of a halide in r²SCAN is typically 25 to 35% too narrow, by our tests."], "caution": "Some of these results are doubtful; see the notes after them.", "values": {"surface_energy_J_per_m2": 0.26, "ionisation_energy_eV": 5.53, "electron_affinity_eV": 2.13, "ionisation_energy_hse06_eV": 5.81, "electron_affinity_hse06_eV": 1.87, "gap_at_face_eV": 3.4, "tensile_surface_stress_averaged_over_directions_N_per_m": -0.1, "outer_atoms_move_out_from_slab_middle_A": {"F": -0.81}}, "structure": {"cell": {"a": 13.313, "b": 4.889, "c": 13.771, "beta": 109.55}, "sites": [["Sn", "8f", 0.1178, 0.0292, 0.1859], ["Sn", "8f", 0.1273, 0.489, 0.9415], ["F", "8f", 0.0278, 0.3172, 0.5814], ["F", "8f", 0.1144, 0.2147, 0.8196], ["F", "8f", 0.1784, 0.1588, 0.0424], ["F", "8f", 0.2376, 0.2447, 0.6932]], "relaxed_in": "r²SCAN", "starting_structure": "a measured one from the Crystallography Open Database", "slab": {"atoms": 72, "thickness_A": 16.6, "surface_cell": {"a": 4.89, "b": 15.63, "gamma": 90.0}}}, "ground_state": {"method": "r²SCAN", "program": "dft", "energy_above_hull_meV_per_atom": 0, "magnetic_order": "none"}, "notes_on_the_results": {"notes": ["Relaxing forms new Sn–F bonds of 2.12 Å in place of severed ones.", "It moves F atoms by up to 1.2 Å, so the values are of a face that has rearranged, and may no longer end as it was cut.", "Another cut of this face gives 0.19 J/m²."]}, "run_times": {"this_property": ["The learned potential PET-OMat, first guess at the structure, which DFT may not use (24 atoms): 15 s on 4 vCPUs (AMD EPYC).", "The learned potential PET-OMat, screening and relaxations of candidate slabs, 3 runs (at most 128 atoms): from 1.7 min (1 face) to 9.3 min (15 faces) on 16 vCPUs, summing to 14 min.", "r²SCAN relaxation in a fixed cell, 8 runs (cell with vacuum): from 18 s (24 atoms, 12 k-points, 10 steps) to 3.1 min (120 atoms, 6 k-points, 7 steps) on 16 vCPUs, summing to 9.7 min.", "r²SCAN single point, 9 runs (cell with vacuum): from 6 s (24 atoms, 15 k-points) to 54 s (120 atoms, 6 k-points) on 16 vCPUs, summing to 4.6 min.", "r²SCAN single point, 5 runs: from 16 s (24 atoms, 30 k-points) to 26 s (48 atoms, 3 k-points, cell with vacuum) on 4 vCPUs (AMD EPYC), summing to 1.7 min.", "r²SCAN single point with band energies, 3 runs (cell with vacuum): from 66 s (72 atoms, 10 k-points, bands at 18 k-points) to 2.6 min (120 atoms, 6 k-points, bands at 17 k-points) on 16 vCPUs (AMD EPYC), summing to 4.8 min.", "r²SCAN single point with band energies, 2 runs (24 atoms, bands at 1 k-point): 9 s (16 k-points) and 12 s (25 k-points) on 4 vCPUs (AMD EPYC).", "HSE06 single point, 4 runs: from 14 s (24 atoms, 16 k-points) to 78 s (72 atoms, 2 k-points, cell with vacuum) on 16 vCPUs (AMD EPYC), summing to 3.5 min.", "Together these used 10 vCPU-hours.", "These runs were for 5 cuts of its faces together."]}}